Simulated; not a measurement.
{"formula": "LaNiAuSn2", "space_group": "P4/nmm", "property": "orbital make-up of the electronic states", "method": {"name": "r²SCAN, with Löwdin's projections of the states", "program": "our DFT code", "known_error": "In our tests on 61 crystals, our DFT code and VASP agreed within 0.05 eV on a centre and 1 point on a share nine times in ten, but another choice of orbitals often changes a share by 10 to 60% of itself, and typically moves a centre by 0.1 eV, or by 0.3 for an early metal's d and 0.7 for a metal's p."}, "notes": ["Our DFT code projects the states on free atoms' orbitals, made orthogonal by Löwdin's method, and our own script averages over energy, so counts and shares are approximate.", "A shell's centre is the mean energy of the middle 80% of its filled states, over all its element's atoms, and its marks are the means around their 10% and 90% points. Its count includes its share of the bonds, so a formally empty shell has one too.", "Energies are from the Fermi level, and states are counted down to −12 eV, or −17 for La 5d, Sn 5s and Sn 5p. A shell may have gaps between its marks, so its centre is a mean and needn't be a level. Weight in a distant band can pull a mark far out, and the centre too.", "Densities of states are of both spins, and are converged to about 5%, except beside narrow peaks and in dips. Those at the Fermi level are averaged over about 0.1 eV, so beside a steep edge they take in its tail.", "The rest of the states lies in shells that aren't named, such as most elements' outer s, or in no orbital, as between the atoms. Most metals' empty p shells aren't projected on, so their neighbours' counts and shares take in part of that weight.", "The d shell of La is wide enough to take in part of the neighbours' states, so its weight in the filled states and at the Fermi level can be too high.", "The f shell of La is empty in the free atom, so its count is mixed in from other states, and its weight in the filled states and at the Fermi level depends much on the projection.", "These states are calculated without spin–orbit coupling, which would split Au 5d and Sn 5p."], "values": {"filled_shells": {"La 5d": {"electrons_per_atom": 2.3, "centre_eV": -2.41, "lower_mark_eV": -7.2, "upper_mark_eV": -0.4}, "La 4f": {"electrons_per_atom": 0.2, "centre_eV": -1.68, "lower_mark_eV": -5.1, "upper_mark_eV": -0.2}, "Ni 3d": {"electrons_per_atom": 8.9, "centre_eV": -1.95, "lower_mark_eV": -3.0, "upper_mark_eV": -1.1}, "Au 5d": {"electrons_per_atom": 9.6, "centre_eV": -4.88, "lower_mark_eV": -5.9, "upper_mark_eV": -3.5}, "Sn 5s": {"electrons_per_atom": 1.4, "centre_eV": -7.75, "lower_mark_eV": -9.6, "upper_mark_eV": -3.1}, "Sn 5p": {"electrons_per_atom": 2.9, "centre_eV": -3.01, "lower_mark_eV": -6.2, "upper_mark_eV": -0.7}}, "states_at_the_fermi_level_per_eV_per_atom": 0.36, "mean_states_per_eV_per_atom_in_ranges_from_the_fermi_level": {"−1.5 to 0 eV": 0.7, "−0.3 to 0 eV": 0.41, "0 to 0.3 eV": 0.39, "0 to 1.5 eV": 0.38}, "shares_at_the_fermi_level_percent": {"Sn 5p": 31, "La 5d": 28, "Ni 3d": 20, "La 4f": 5, "Au 5d": 4, "Sn 5s": 4, "the rest": 8}, "states_at_the_fermi_level_per_eV_per_atom_of_its_element": {"La 5d": 0.51, "La 4f": 0.092, "Ni 3d": 0.36, "Au 5d": 0.079, "Sn 5s": 0.036, "Sn 5p": 0.28}}, "structure": {"origin_choice": 2, "cell": {"a": 4.585, "c": 10.452}, "sites": [["La", "2c", 0.25, 0.25, 0.2518], ["Ni", "2c", 0.25, 0.25, 0.6109], ["Au", "2a", 0.75, 0.25, 0], ["Sn", "2b", 0.75, 0.25, 0.5], ["Sn", "2c", 0.25, 0.25, 0.8479]], "relaxed_in": "r²SCAN", "starting_structure": "a calculated one from the Open Quantum Materials Database"}, "ground_state": {"method": "r²SCAN", "program": "our DFT code", "energy_above_hull_meV_per_atom": 0, "magnetic_order": "none"}, "notes_on_the_results": {"notes": ["Within 1.5 eV of the Fermi level the density of states, per eV and atom and averaged over about 0.1 eV, is highest (1.11) at −1.35 eV. Within 1.5 eV of the Fermi level it is lowest (0.30) at +1.05 eV."]}, "run_times": {"this_property": ["Our DFT code, r²SCAN single point with density of states (10 atoms, 256 k-points, 1,372-point k-mesh for the density of states): 25 s on 16 vCPUs (AMD EPYC)."]}}